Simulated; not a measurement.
{"formula": "CsGeBr2F", "space_group": "Cm", "property": "spin–orbit splittings at the band edges", "method": {"name": "r²SCAN with spin–orbit coupling", "program": "dft", "known_error": "In our tests on 11 semiconductors with no atom heavier than tellurium, r²SCAN's split-off energies were typically 5% under the measured ones (in Carrier and Wei, arXiv:cond-mat/0403409), while its gaps are usually too narrow, and its spin splittings have had only one test against measurement (Sakano et al., arXiv:1205.3005)."}, "notes": ["The bands, and so the gap, were made self-consistent with spin–orbit coupling, with no atom moved.", "Coordinates of k are in the reciprocal axes of the conventional cell.", "The remaining notes are on the crystal's structure and ground state.", "The gap of a halide in r²SCAN+rVV10 is typically 25 to 35% too narrow, by our tests."], "structure": {"cell": {"a": 8.199, "b": 8.002, "c": 4.772, "beta": 88.32}, "sites": [["Cs", "2a", 0, 0, 0], ["Ge", "2a", 0.4723, 0, 0.5136], ["Br", "4b", 0.2559, 0.2417, 0.4996], ["F", "2a", 0.4663, 0, 0.8924]], "relaxed_in": "r²SCAN+rVV10", "starting_structure": "a calculated one, made by putting other elements into a structure from the Materials Project or the Crystallography Open Database and relaxing it with the learned potential PET-OMat"}, "values": {"r²SCAN_gap_without_the_coupling_eV": 2.17, "r²SCAN_gap_with_the_coupling_eV": 2.12, "valence_top_at": "near k = (0.99, 0, 0.49)", "conduction_bottom_at": "near k = (1, 0.02, 0.49)", "valence_spin_splitting_meV": 6, "valence_spin_splitting_coefficient_α_eV_Å": 0.29, "conduction_spin_splitting_meV": 16, "conduction_spin_splitting_coefficient_α_eV_Å": 0.49}, "ground_state": {"method": "r²SCAN+rVV10", "program": "dft", "energy_above_hull_meV_per_atom": 63, "magnetic_order": "none"}, "notes_on_the_results": {"notes": ["Without the coupling, neither edge is a threefold level that lies clear of the other bands, so no split-off energy is given.", "Spins at the valence edge: the band's two branches lie 6.2 meV apart. The edge lies 0.020 Å⁻¹ from the zone-boundary point k = (1, 0, 0.5), where time reversal makes them meet, and 1.1 meV higher than the band there. Near that point they part by 2αk, with a linear coefficient α of 0.29 eV Å roughly across [0 0 1] and next to nothing along it. The edge's offset is partly in a direction with less splitting, and parts the levels only as 0.011 Å⁻¹ would at the largest α. The spins circle round the point at right angles to k, in Rashba's pattern. Their component along any one axis makes up at most 56% of their squared length, with each direction of k weighted by its splitting squared. Rashba's pattern makes up 94% of the spins' squared length, with the same weights.", "Spins at the conduction edge: the band's two branches lie 16 meV apart. The edge lies 0.021 Å⁻¹ from the zone-boundary point k = (1, 0, 0.5), where time reversal makes them meet, and 3.4 meV lower than the band there. Near that point they part by 2αk, with a linear coefficient α of 0.49 eV Å along [0 1 0], 0.33 roughly along [3 0 1], and next to nothing at right angles to both. The edge's offset is partly in a direction with less splitting, and parts the levels only as 0.016 Å⁻¹ would at the largest α. The spins keep mostly to one axis, roughly along [0 0 1]. Their component along it makes up 91% of their squared length, with each direction of k weighted by its splitting squared. But the spin–orbit field that splits the branches keeps less to one axis than the spins do, since they follow it more fully along some axes than along others. The field's share, which is the largest α² over the sum of α² along α's three principal axes, is 69%, and counts as the overall share. Rashba's pattern makes up 47% of the spins' squared length, with the same weights."]}, "run_times": {"this_property": ["r²SCAN single point, 2 runs (5 atoms): 10 s (54 k-points) and 24 s (250 k-points) on 4 vCPUs (Intel Xeon).", "r²SCAN single point with band energies, 2 runs (5 atoms, 54 k-points): 14 s (bands at 18 k-points) and 18 s (bands at 121 k-points) on 4 vCPUs (Intel Xeon).", "r²SCAN+SOC single point with band energies (5 atoms, 54 k-points, with a search for the band edges over many further k-points): 34 s on 16 vCPUs (Intel Xeon).", "Together these used 13 vCPU-minutes."]}}